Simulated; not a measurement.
{"material": "amorphous SiO₂/largely crystalline HfO₂ with an oxide layer of 50% Al and 50% Ce, at 10.9×10¹⁴ cations/cm²", "family": "thinner and thicker dipole layers between amorphous silica and largely crystalline hafnia", "design": {"dopant": "Al", "codopant": "Ce", "share": 50, "cations": 12}, "added_cations_1e14_per_cm2": {"Al": 5.44, "Ce": 5.44}, "method": "Learned potentials made this structure. NEP89 quenched the two films, and PET-MAD relaxed them, and then, with every mass set to 25 u, melted the middle of the stack at 5000 K, held it at 3200 K for 4.5 ps, cooled it to 1400 K in 9 ps and then to 100 K, and relaxed it. r²SCAN at 500 eV (PAW, Γ point, dipole correction) then relaxed it for up to 12 steps, towards 0.12 eV/Å. Atoms tagged 0 stayed where the potentials put them, and those tagged 2 moved as one body. The undoped stacks' and crystalline oxides' values were calculated beforehand in the DFT code, with the same PAW files. A threshold shift is the vacuum step of a blank, which is the same stack with a layer of HfO₂, less this stack's. The blank's layer has as many cations as this one. What HSE06 adds to the blank is taken from a blank with eight. No cell was tested for whether bonds still join the silica to the hafnia.", "check_against_measurements": "At this dose the method failed its check. With La, Al and Y, mean shifts from the blank were 0.37 V off, where predicting no shift gives 0.29, though the three came out in the measured order. From the stack with no layer, which wasn't the check's zero, they were 0.20 V off. The measured values were interpolated or scaled from other doses, and the other elements and quantities are unchecked at this one. Measured with Al alone, in other stacks: +40 mV for each 10¹⁴/cm² (Suarez-Segovia et al., IEEE Electron Device Letters), and +0.12 V for 0.56 nm of its oxide (Zheng et al., IEEE Transactions on Electron Devices, 2022). No measured shift was compared for Ce.", "limits": "There is no silicon channel, gate metal or fixed charge, and the layer was put at the interface by hand. The potentials have no explicit long-range electrostatics. PET-MAD's energies favour large dipoles more than r²SCAN's do, so it probably exaggerates differences between layers. The slab's free faces can set its gap. The melt's height is fixed by an assumed volume for each oxide, which the added thickness mostly repeats.", "note": "This is one small glass. Its step scatters from glass to glass by 0.6 to 1.2 V, depending on the layer, so only the mean of many is a prediction. A state's shares are as the DFT code divides it among the atoms, and another division would give other shares.", "zero_of_the_shifts": "The blank only adds HfO₂ to HfO₂, which should shift nothing, yet its vacuum step lies 0.41 ± 0.05 V from that of the stack with no layer, for an unknown cause. So the zero of these shifts is unsure by about that much, and those from the blank were mostly more negative than the measured ones.", "threshold_shift_of_all_cells_V": {"mean": -0.475, "standard_error": 0.065, "cells": 122, "mean_from_the_stack_with_no_layer": -0.058}, "r2SCAN": {"vacuum_step_hafnia_less_silica_eV": -0.309, "slab_gap_eV": 1.176, "highest_filled_state_shares": {"O": 0.95, "Si": 0.0, "Hf": 0.05, "Ce": 0.0, "Al": 0.0}, "lowest_empty_state_shares": {"O": 0.04, "Si": 0.0, "Hf": 0.0, "Ce": 0.96, "Al": 0.0}, "threshold_shift_V": -0.747, "largest_force_left_eV_per_angstrom": 0.092, "dopants": {"Al": {"effective_coordination_number": 4.26, "oxygen_bond_angstrom": 1.807, "share_of_its_oxygens_on_Si": 0.48, "share_of_its_oxygens_on_Hf": 0.29}, "Ce": {"effective_coordination_number": 5.32, "oxygen_bond_angstrom": 2.254, "share_of_its_oxygens_on_Si": 0.33, "share_of_its_oxygens_on_Hf": 0.67}}, "Si_O_Si_bridges": 39, "oxygens_on_one_Si": 19, "O_O_bonds": 0}, "structure_from_the_learned_potentials": {"cell_angstrom": [10.5, 10.5, 30.0], "elements": "O Si O O Si O O O Si O O O Si Si O O Si O O Si Si Si O O O O O O O Si Si O O Si O Si Si O Si O O O O O O O Si O O Si O Si O Si O Si O O O Si O O O Si O O Si Si O O O O O O Hf O O Hf O Hf O Hf O O Hf O O O O O O Hf O O Hf Hf O O Hf O Hf O O O O O O Hf Hf Hf O Hf O Hf Hf O Hf O O O O Hf O O O Hf Hf O O Hf O O O Hf O O Hf O O O Hf O O O O O Ce Ce O O O O O O O O Al O Ce Al O O Al Ce O Ce Al O O Al O O O Ce Al O O", "tags": "111010011110011110000000011011011100110100001000111110100110100100001011222122221211212122112121111122112111112221121122112212211222121112221221111111111111111111111111111111111", "positions_angstrom": [[8.681, 7.222, 10.638], [5.297, 10.477, 13.691], [5.996, 6.212, 9.08], [5.727, 4.44, 7.281], [2.871, 8.306, 10.765], [9.86, 3.636, 5.881], [4.069, 10.345, 7.62], [6.318, 3.53, 18.524], [6.373, 7.735, 15.058], [6.853, 3.862, 9.628], [4.59, 5.295, 18.689], [3.89, 1.062, 5.277], [5.192, 7.603, 6.065], [5.858, 1.571, 11.235], [0.539, 5.616, 10.141], [3.168, 5.809, 9.173], [1.624, 6.386, 9.225], [2.062, 2.992, 5.63], [9.553, 6.292, 6.039], [6.739, 4.906, 8.438], [4.602, 10.347, 6.074], [10.162, 10.208, 6.507], [0.714, 2.523, 7.817], [4.682, 3.587, 5.193], [3.867, 2.398, 7.536], [5.872, 0.177, 12.163], [1.956, 1.486, 12.32], [0.279, 1.008, 5.71], [9.071, 2.46, 9.326], [8.56, 8.595, 9.43], [3.622, 2.554, 5.916], [1.694, 7.95, 9.687], [4.869, 2.368, 20.238], [8.755, 3.29, 20.194], [6.201, 0.14, 6.242], [4.479, 6.776, 8.909], [9.723, 5.968, 11.072], [0.572, 1.132, 10.199], [4.22, 1.172, 8.562], [3.008, 1.331, 9.633], [7.399, 4.626, 5.305], [4.439, 8.884, 5.367], [8.222, 4.952, 7.752], [5.248, 6.187, 5.271], [5.491, 1.251, 9.622], [1.017, 6.368, 7.747], [5.783, 4.693, 5.688], [9.318, 7.638, 8.375], [8.395, 0.214, 13.841], [9.351, 3.967, 15.486], [2.582, 9.86, 11.241], [2.035, 0.876, 10.804], [5.379, 8.99, 14.361], [8.778, 4.847, 6.205], [2.407, 4.881, 13.299], [7.301, 9.563, 6.745], [8.658, 9.953, 5.966], [10.422, 6.5, 12.465], [2.756, 7.334, 12.002], [10.303, 7.266, 7.131], [7.396, 2.162, 11.351], [10.142, 0.188, 8.061], [4.367, 7.405, 7.436], [8.142, 3.255, 10.401], [7.586, 9.566, 8.347], [0.325, 8.695, 6.477], [10.347, 1.604, 8.828], [0.586, 2.57, 6.202], [8.919, 4.52, 11.103], [6.732, 8.081, 6.342], [8.891, 9.693, 10.539], [4.288, 8.021, 9.982], [8.768, 9.364, 22.793], [5.268, 6.642, 22.992], [1.769, 8.116, 24.378], [7.409, 8.034, 20.656], [3.51, 1.72, 24.801], [0.015, 0.279, 23.271], [5.261, 4.112, 22.795], [0.015, 5.528, 23.278], [6.916, 5.56, 21.124], [5.27, 8.115, 24.382], [3.617, 7.969, 20.58], [9.038, 9.839, 18.788], [7.016, 0.278, 23.279], [5.039, 6.768, 15.428], [7.014, 1.717, 24.807], [9.094, 4.916, 14.22], [0.018, 9.411, 24.745], [1.766, 6.641, 22.99], [3.534, 10.41, 21.222], [8.79, 6.408, 20.423], [1.765, 1.392, 22.986], [1.859, 10.197, 19.199], [8.762, 2.864, 24.382], [1.659, 8.82, 20.667], [5.47, 7.946, 18.828], [0.042, 5.512, 21.189], [6.625, 1.61, 19.346], [10.185, 8.026, 20.823], [1.762, 2.864, 24.379], [7.021, 9.411, 24.755], [7.446, 6.438, 15.876], [1.424, 4.764, 18.752], [3.518, 6.972, 24.801], [3.628, 8.491, 16.95], [2.125, 2.47, 19.721], [5.4, 4.336, 20.48], [8.963, 8.772, 17.094], [3.672, 7.114, 18.648], [0.015, 1.717, 24.803], [3.516, 5.528, 23.276], [8.767, 6.642, 22.991], [3.478, 1.03, 19.596], [1.526, 4.198, 20.674], [8.765, 1.395, 22.989], [0.562, 6.335, 17.731], [10.27, 2.911, 20.694], [3.52, 9.414, 24.753], [0.019, 6.969, 24.806], [6.844, 0.962, 17.32], [8.779, 9.492, 20.736], [5.273, 9.362, 22.796], [5.266, 1.391, 22.993], [4.394, 3.886, 15.889], [8.769, 8.115, 24.379], [7.015, 5.527, 23.28], [1.662, 7.397, 19.153], [9.231, 7.085, 18.415], [3.515, 0.278, 23.276], [7.006, 4.16, 24.756], [1.772, 9.363, 22.792], [3.471, 4.958, 21.086], [5.262, 2.866, 24.381], [0.414, 8.194, 16.734], [0.058, 0.06, 21.115], [5.475, 8.941, 20.564], [8.757, 4.114, 22.798], [7.02, 6.968, 24.807], [1.763, 4.113, 22.796], [7.971, 1.287, 15.573], [0.008, 4.16, 24.752], [3.511, 4.163, 24.753], [7.016, 0.126, 20.999], [7.296, 2.947, 20.854], [7.308, 7.495, 13.666], [2.686, 3.53, 17.2], [3.407, 3.134, 13.603], [3.718, 0.332, 13.799], [0.924, 2.022, 17.343], [7.858, 3.4, 16.022], [1.982, 7.463, 14.567], [6.005, 0.947, 14.822], [8.774, 4.69, 19.406], [4.811, 2.564, 11.991], [9.527, 8.034, 14.769], [1.673, 6.478, 13.042], [3.791, 1.401, 17.558], [5.062, 10.216, 16.84], [3.328, 7.215, 15.719], [2.589, 6.104, 16.901], [10.302, 4.814, 16.504], [8.594, 6.536, 14.488], [0.169, 1.154, 19.091], [1.388, 10.429, 15.097], [6.139, 4.81, 16.894], [2.025, 10.481, 13.368], [7.017, 8.836, 16.227], [2.069, 2.576, 15.186], [0.688, 1.43, 15.701], [5.259, 10.458, 19.158], [9.837, 2.429, 15.078], [9.472, 0.175, 16.379], [8.945, 9.174, 12.678], [0.702, 8.709, 14.975], [8.643, 2.054, 19.046], [0.638, 9.329, 13.109]]}, "structure_after_r2SCAN": {"cell_angstrom": [10.5, 10.5, 30.0], "elements": "O Si O O Si O O O Si O O O Si Si O O Si O O Si Si Si O O O O O O O Si Si O O Si O Si Si O Si O O O O O O O Si O O Si O Si O Si O Si O O O Si O O O Si O O Si Si O O O O O O Hf O O Hf O Hf O Hf O O Hf O O O O O O Hf O O Hf Hf O O Hf O Hf O O O O O O Hf Hf Hf O Hf O Hf Hf O Hf O O O O Hf O O O Hf Hf O O Hf O O O Hf O O Hf O O O Hf O O O O O Ce Ce O O O O O O O O Al O Ce Al O O Al Ce O Ce Al O O Al O O O Ce Al O O", "tags": "111010011110011110000000011011011100110100001000111110100110100100001011222122221211212122112121111122112111112221121122112212211222121112221221111111111111111111111111111111111", "positions_angstrom": [[8.633, 7.189, 10.581], [5.339, 10.269, 13.549], [5.998, 6.212, 9.08], [5.727, 4.44, 7.281], [2.85, 8.274, 10.704], [9.86, 3.636, 5.881], [4.069, 10.345, 7.62], [6.327, 3.248, 18.212], [6.438, 7.46, 14.805], [6.82, 3.829, 9.599], [4.758, 5.156, 18.464], [3.89, 1.062, 5.277], [5.192, 7.603, 6.065], [5.878, 1.474, 11.172], [0.539, 5.644, 10.144], [3.169, 5.806, 9.17], [1.63, 6.39, 9.21], [2.062, 2.992, 5.63], [9.553, 6.292, 6.039], [6.739, 4.906, 8.438], [4.602, 10.347, 6.074], [10.162, 10.208, 6.507], [0.714, 2.523, 7.817], [4.682, 3.587, 5.193], [3.867, 2.398, 7.536], [5.9, 0.049, 12.025], [1.946, 1.381, 12.32], [0.279, 1.008, 5.71], [9.04, 2.432, 9.272], [8.545, 8.598, 9.397], [3.622, 2.554, 5.916], [1.698, 7.974, 9.592], [4.89, 2.153, 19.965], [8.796, 3.055, 19.924], [6.201, 0.14, 6.242], [4.479, 6.776, 8.909], [9.661, 5.928, 10.998], [0.575, 1.156, 10.196], [4.22, 1.172, 8.562], [3.022, 1.3, 9.643], [7.399, 4.626, 5.305], [4.439, 8.884, 5.367], [8.222, 4.952, 7.752], [5.248, 6.187, 5.271], [5.525, 1.215, 9.556], [1.017, 6.368, 7.747], [5.783, 4.693, 5.688], [9.318, 7.638, 8.375], [8.354, 0.005, 13.695], [9.366, 3.721, 15.247], [2.544, 9.806, 11.213], [2.026, 0.84, 10.788], [5.489, 8.75, 14.119], [8.778, 4.847, 6.205], [2.307, 4.729, 13.115], [7.301, 9.563, 6.745], [8.658, 9.953, 5.966], [10.293, 6.432, 12.44], [2.669, 7.218, 11.86], [10.303, 7.266, 7.131], [7.395, 2.111, 11.314], [10.142, 0.188, 8.061], [4.367, 7.405, 7.436], [8.108, 3.206, 10.355], [7.586, 9.566, 8.347], [0.325, 8.695, 6.477], [10.347, 1.604, 8.828], [0.586, 2.57, 6.202], [8.892, 4.485, 11.013], [6.732, 8.081, 6.342], [8.934, 9.664, 10.503], [4.291, 8.025, 9.971], [8.809, 9.083, 22.531], [5.31, 6.36, 22.73], [1.811, 7.834, 24.116], [7.398, 7.792, 20.329], [3.552, 1.438, 24.54], [0.057, -0.002, 23.01], [5.303, 3.83, 22.534], [0.057, 5.246, 23.017], [6.964, 5.315, 20.864], [5.312, 7.833, 24.12], [3.684, 7.692, 20.319], [9.119, 9.615, 18.552], [7.058, -0.004, 23.017], [5.062, 6.536, 15.16], [7.056, 1.436, 24.545], [9.114, 4.64, 13.962], [0.06, 9.129, 24.483], [1.808, 6.359, 22.728], [3.631, 10.123, 20.96], [8.812, 6.145, 20.183], [1.807, 1.11, 22.724], [1.92, 9.917, 18.974], [8.804, 2.582, 24.121], [1.685, 8.531, 20.425], [5.43, 7.917, 18.441], [0.083, 5.25, 20.917], [6.672, 1.367, 19.122], [10.2, 7.756, 20.558], [1.804, 2.582, 24.117], [7.063, 9.129, 24.493], [7.456, 6.13, 15.57], [1.483, 4.465, 18.476], [3.56, 6.69, 24.54], [3.586, 8.245, 16.667], [2.15, 2.21, 19.501], [5.442, 4.096, 20.245], [9.041, 8.502, 16.886], [3.71, 6.886, 18.395], [0.056, 1.435, 24.541], [3.558, 5.246, 23.015], [8.809, 6.36, 22.729], [3.507, 0.788, 19.363], [1.566, 3.951, 20.424], [8.807, 1.113, 22.728], [0.611, 6.064, 17.501], [10.299, 2.661, 20.443], [3.562, 9.132, 24.491], [0.061, 6.687, 24.544], [6.93, 0.616, 17.138], [8.793, 9.217, 20.483], [5.315, 9.08, 22.535], [5.308, 1.109, 22.731], [4.374, 3.642, 15.588], [8.811, 7.833, 24.118], [7.057, 5.245, 23.018], [1.7, 7.087, 18.944], [9.26, 6.833, 18.146], [3.557, -0.004, 23.014], [7.048, 3.878, 24.494], [1.814, 9.081, 22.53], [3.508, 4.703, 20.811], [5.304, 2.584, 24.119], [0.504, 7.965, 16.585], [0.09, -0.225, 20.864], [5.478, 8.746, 20.333], [8.798, 3.832, 22.536], [7.062, 6.686, 24.545], [1.804, 3.831, 22.534], [7.983, 1.057, 15.407], [0.05, 3.878, 24.491], [3.553, 3.881, 24.492], [7.058, -0.116, 20.756], [7.326, 2.736, 20.58], [7.398, 7.251, 13.422], [2.687, 3.156, 16.997], [3.376, 3.008, 13.49], [3.76, 0.067, 13.64], [0.915, 1.796, 17.148], [7.864, 3.17, 15.789], [1.976, 7.243, 14.398], [6.015, 0.714, 14.706], [8.82, 4.455, 19.135], [4.804, 2.434, 11.908], [9.557, 7.808, 14.687], [1.609, 6.323, 12.89], [3.796, 1.129, 17.335], [5.16, 9.802, 16.724], [3.348, 6.939, 15.48], [2.646, 5.83, 16.676], [10.298, 4.586, 16.261], [8.69, 6.287, 14.233], [0.197, 0.886, 18.913], [1.474, 10.191, 14.981], [6.15, 4.543, 16.614], [2.066, 10.294, 13.258], [7.083, 8.525, 16.008], [2.039, 2.327, 15.025], [0.603, 1.111, 15.556], [5.297, 10.28, 18.952], [9.848, 2.188, 14.862], [9.576, -0.041, 16.13], [8.978, 8.966, 12.579], [0.75, 8.506, 14.849], [8.678, 1.827, 18.782], [0.65, 9.159, 13.006]]}, "run_times": ["melt and quench of 2 cells with the learned potential PET-MAD, 64 runs (177 atoms): 2,208 to 4,843 s each on 4 vCPUs (AMD EPYC, Intel Xeon).", "r²SCAN relaxation, 127 runs (177 atoms): 506 to 12,526 s each on 16 vCPUs (AMD EPYC, Intel Xeon).", "HSE06 single point, 4 runs (177 atoms): 598 to 713 s each on 16 vCPUs (AMD EPYC).", "r²SCAN relaxation, with no result as it passed its time limit: 21,604 s on 16 vCPUs (AMD EPYC)."]}